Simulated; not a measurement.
{"formula": "Cs6MoP4", "space_group": "P6_3mc", "property": "Bader charges", "method": {"name": "r²SCAN+rVV10, with Bader's analysis of the density", "program": "our DFT code", "known_error": "In our tests on over 100 crystals, our DFT code's and VASP's mean charges of an element differed by 0.01 e in the median, and by about 0.3 e at most, in perchlorates, where our DFT code's match a calculation with all the electrons."}, "notes": ["A Bader charge is not an oxidation state: in a salt it's usually smaller, and in an alloy it also counts how the atoms share the space.", "Our own script averages the atoms' charges, and gives any maximum of the density on a bond between two like atoms of a non-metal or metalloid to those atoms."], "caution": "The crystal's structure or ground state is in some doubt; see the notes after the results.", "values": {"mean_charges_e": {"Cs": 0.71, "Mo": 1.01, "P": -1.31}, "mean_basin_volumes_Å3": {"Cs": 39.4, "Mo": 16.9, "P": 39.0}}, "structure": {"cell": {"a": 10.652, "c": 8.662}, "sites": [["Cs", "6c", 0.1455, 0.8545, 0], ["Cs", "6c", 0.4626, 0.5374, 0.3096], ["Mo", "2b", "1/3", "2/3", 0.7095], ["P", "2b", "1/3", "2/3", 0.9752], ["P", "6c", 0.214, 0.786, 0.6258]], "relaxed_in": "r²SCAN+rVV10", "starting_structure": "a calculated one from the Alexandria database"}, "ground_state": {"method": "r²SCAN+rVV10", "program": "our DFT code", "energy_above_hull_meV_per_atom": 0, "magnetic_order": "none"}, "notes_on_the_results": {"notes": ["The basins leave out 4% of the cell, where the density is under 0.001 electrons per bohr³.", "The remaining notes are on the crystal's structure and ground state.", "At its size, the gap in r²SCAN+rVV10 is typically 20 to 40% too narrow, by our tests, and can be under half the real one."]}, "run_times": {"this_property": ["Our DFT code, r²SCAN+rVV10 single point with Bader charges (22 atoms, 80 k-points): 35 s on 16 vCPUs (Intel Xeon)."]}}